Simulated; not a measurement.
{"formula": "BaCaGe", "space_group": "P4/nmm", "property": "lattice thermal conductivity", "of": {"temperature_K": 300}, "method": {"name": "the phonons' Boltzmann equation with three-phonon, four-phonon and isotope scattering, and wave-like tunnelling between branches, on forces from r²SCAN", "program": "The DFT code, phono3py 4.13 and FourPhonon 1.3, with our own scripts for the force constants", "known_error": "In our test of r²SCAN near 300 K on 44 crystals that are bonded in three dimensions, it lay typically 13% above single crystals' measured values and 50% above polycrystals', and one in ten was off by a factor of 2."}, "notes": ["The crystal is taken as perfectly ordered, and any mixing of its elements on one kind of site, as in a solid solution, would usually lower the conductivity, and greatly if their masses differ widely.", "The conductivity is a mean over directions, for the perfect lattice as it is at 0 K, whether or not that survives to this temperature.", "The force constants were fitted to the forces in 108 randomly displaced supercells, without the long-range forces of Born charges, for which the crystal's gap in r²SCAN is too narrow.", "The strongest bonds set the cubic forces' share, which says little of a loosely held atom.", "The carriers' medians are weighted by the heat that each mode carries, and that of the free path needn't be the product of the other two. These medians follow whichever modes still carry the heat, so more scattering can raise them.", "Branches are counted from the lowest at each wavevector.", "The phonons' mesh has 2,025 wavevectors, and a listed mode's share of the heat is that of all its equivalent wavevectors together. The modes nearest Γ also stand for the longer waves that the mesh misses, so their shares, and those of the lowest frequencies, depend on the mesh. The four-phonon rates are sampled at random, so the lifetime and share of a mode that is scattered mostly that way can be far off.", "Tunnelling between branches is in the conductivity, and is left out of the shares of the heat and of the medians.", "Wavevectors q are in the reciprocal axes of the conventional cell."], "caution": "Some of these results are doubtful; see the notes after them.", "values": {"conductivity_W_per_m_K": 1.8, "conductivity_by_axis_W_per_m_K": {"a": 2.1, "b": 2.1, "c": 1.1}, "isotopically_pure_conductivity_W_per_m_K": 1.8, "conductivity_in_100_nm_grains_W_per_m_K": 1.4, "conductivity_by_axis_within_one_100_nm_grain_W_per_m_K": {"a": 1.7, "b": 1.7, "c": 0.81}, "frequency_below_which_heat_is_carried_in_100_nm_grains_cm-1": {"50%": 67, "90%": 181}, "percent_of_heat_by_the_lowest_three_branches_in_100_nm_grains": 41, "lattice_thermal_diffusivity_mm2_per_s": 1.5, "isochoric_heat_capacity_MJ_per_m3_K": 1.18, "heat_carriers": {"median_free_path_nm": 5.1, "median_speed_km_per_s": 1.8, "median_lifetime_ps": 3.7, "percent_of_heat_capacity_that_carries_half_the_heat": 5.5}, "frequency_below_which_heat_is_carried_cm-1": {"50%": 51, "90%": 173}, "percent_of_heat_by_frequency_cm-1": {"0 to 20": 22, "20 to 40": 20, "40 to 60": 15, "60 to 80": 9, "80 to 100": 6, "100 to 120": 6, "120 to 140": 4, "140 to 160": 6, "160 to 180": 5, "180 to 200": 4, "over 200": 4}, "percent_of_heat_by_branch": {"1": 14, "2": 18, "3": 19, "4": 5, "5": 5, "6": 3, "7 to 18": 36}, "modes_that_carry_the_most_heat": [{"branch": 3, "at": "q = (1/15, 0, 0)", "equivalent_wavevectors": 4, "frequency_cm-1": 17, "speed_km_per_s": 3.6, "lifetime_ps": 54, "percent_of_heat": 3.0}, {"branch": 3, "at": "q = (0, 0, 1/9)", "equivalent_wavevectors": 2, "frequency_cm-1": 17, "speed_km_per_s": 3.7, "lifetime_ps": 90, "percent_of_heat": 2.9}, {"branch": 1, "at": "q = (1/15, 0, 0)", "equivalent_wavevectors": 4, "frequency_cm-1": 8, "speed_km_per_s": 2.0, "lifetime_ps": 160, "percent_of_heat": 2.7}, {"branch": 3, "at": "q = (1/15, 0, 1/9)", "equivalent_wavevectors": 8, "frequency_cm-1": 23, "speed_km_per_s": 3.4, "lifetime_ps": 29, "percent_of_heat": 2.6}, {"branch": 2, "at": "q = (1/15, 0, 1/9)", "equivalent_wavevectors": 8, "frequency_cm-1": 13, "speed_km_per_s": 1.9, "lifetime_ps": 70, "percent_of_heat": 2.0}, {"branch": 2, "at": "q = (1/15, 0, 0)", "equivalent_wavevectors": 4, "frequency_cm-1": 10, "speed_km_per_s": 2.3, "lifetime_ps": 77, "percent_of_heat": 1.7}, {"branch": 1, "at": "q = (1/15, 0, 1/9)", "equivalent_wavevectors": 8, "frequency_cm-1": 13, "speed_km_per_s": 2.0, "lifetime_ps": 44, "percent_of_heat": 1.3}, {"branch": 1, "at": "q = (1/15, 1/15, 1/9)", "equivalent_wavevectors": 8, "frequency_cm-1": 15, "speed_km_per_s": 1.8, "lifetime_ps": 54, "percent_of_heat": 1.2}], "heat_capacity_weighted_anharmonic_linewidth_percent_of_frequency": 2.6, "cubic_forces_at_classical_thermal_displacements_percent_of_harmonic": 18, "four_phonon_percent_of_heat_carrying_phonons_scattering": 17, "tunnelling_percent_of_conductivity": 5}, "structure": {"origin_choice": 2, "cell": {"a": 5.08, "c": 7.917}, "sites": [["Ba", "2c", 0.25, 0.25, 0.3637], ["Ca", "2a", 0.75, 0.25, 0], ["Ge", "2c", 0.25, 0.25, 0.7824]], "relaxed_in": "r²SCAN", "starting_structure": "a calculated one from the Alexandria database"}, "ground_state": {"method": "r²SCAN", "program": "dft", "energy_above_hull_meV_per_atom": 0, "magnetic_order": "none"}, "notes_on_the_results": {"notes": ["The conductivity would be 22% higher without four-phonon scattering, and 1% lower in the relaxation-time approximation.", "Our own correction for the longest sound waves, which phono3py's mesh samples poorly, gives 8% of the conductivity.", "The grains' walls are taken to scatter every phonon. The conductivity in grains includes 0.09 W/(m K) of tunnelling, which was calculated again with the walls' scattering added to the modes' widths. The values by axis within one grain include tunnelling.", "Tunnelling isn't calculated again for the mean values without four-phonon scattering and with one isotope of each element, but is held at 0.09 W/(m K).", "By the fitted force constants, the lowest optical mode at Γ is 43 cm⁻¹, moving the atoms mostly perpendicular to c, with 45% of its kinetic energy on Ba, 41% on Ge and 14% on Ca; and the lowest mode of the waves that double the cell, at M, is 20 cm⁻¹, moving the atoms mostly perpendicular to c, with 90% of its kinetic energy on Ba. Under 40 cm⁻¹ the fit can be off by tens of cm⁻¹, and can hide a weak instability. A mode can be low because its atoms are heavy, so these shares needn't show which atom is held most loosely.", "A separate calculation of its harmonic spectrum, by frozen waves, found no imaginary mode at its own wavevectors.", "The remaining notes are on the crystal's structure and ground state.", "In r²SCAN, a gap as narrow as this crystal's is often half the real one, or less."]}, "run_times": {"this_property": ["Drawing of randomly displaced supercells: 1 s on 4 vCPUs (Intel Xeon).", "r²SCAN single point, 110 runs: from 9 s (18 atoms, 30 k-points) to 43 s (30 atoms, 32 k-points) on 16 vCPUs (AMD EPYC), summing to 36 min.", "r²SCAN single point, 2 runs (18 atoms, 25 k-points): 26 to 27 s each on 4 vCPUs (AMD EPYC).", "phono3py and FourPhonon, phonon Boltzmann transport with three-phonon scattering and randomly sampled four-phonon processes, after a fit of force constants to given forces (6 atoms, 2,025 three-phonon q-points): 4.5 min on 16 vCPUs (AMD EPYC).", "Together these used 11 vCPU-hours."]}}